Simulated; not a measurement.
{"formula": "Mn5Ga2Al", "space_group": "I4/mmm", "property": "magnetocrystalline anisotropy and orbital moments", "method": {"name": "r²SCAN with spin–orbit coupling, in the projected form, by second variation, summed by tetrahedra, without the spins' canting", "program": "dft", "known_error": "On 20 ferromagnetic metals in our tests, given their measured structures and orders, it had the measured easy direction for 16 and the anisotropy constant within a factor of two for 10, but another order can reverse its sign. r²SCAN has no unique form for spins that can tilt. On 60 random magnets with small cells, in the DFT code but with smearing, older PAW data and coarser k-meshes, the spin–orbit part in its multicollinear form, which we trust less, differed from the projected form's by a median of 21%, and had the other sign for 6."}, "notes": ["The anisotropy is for 0 K, and includes the dipolar energy. We haven't tested the orbital moments against measurements.", "The remaining notes are on the crystal's structure and ground state.", "r²SCAN can give a metal moments that are too large, or that the real one lacks, and can choose the wrong order.", "r²SCAN's large moments on Mn made several metals' volumes over 5% too large in our tests."], "values": {"anisotropy_constant_MJ_per_m3": 0.19, "anisotropy_energy_meV_per_magnetic_atom": 0.026, "easy_axis": "c", "direction_is_clear_of_the_k_point_error": true, "orbital_moments_μB": {"spins along c": {"Mn1": 0.015, "Mn2": 0.015}, "spins along a": {"Mn1": 0.006, "Mn2": 0.01}}}, "structure": {"cell": {"a": 3.949, "c": 14.4}, "sites": [["Mn", "2a", 0, 0, 0], ["Mn", "8g", 0, 0.5, 0.1267], ["Ga", "4e", 0, 0, 0.2493], ["Al", "2b", 0, 0, 0.5]], "relaxed_in": "r²SCAN", "starting_structure": "a calculated one from the Alexandria database"}, "ground_state": {"method": "r²SCAN", "program": "dft", "energy_above_hull_meV_per_atom": 29, "magnetic_order": "antiferromagnetic"}, "notes_on_the_results": {"notes": ["In the calculated order, spins are opposed in all of the Mn1–Mn2 pairs at 2.69 Å and in none of the Mn2–Mn2 pairs at 2.79 Å. An element's sites are numbered as they come in the structure. The real crystal's pattern can be another.", "Spin–orbit coupling is added to the collinear state by second variation. In r²SCAN the spin moments within atomic spheres are Mn1 ±3.81, Mn2 ±3.33, Al ±0.12 μB.", "The easy axis is c. Spins at right angles to it, along a, cost 0.0264 meV per magnetic atom more, so K = 0.188 MJ/m³, to within about 0.005 from the k-points and how they are summed.", "In meV per magnetic atom, the energy along a less that along c is made of +0.152 from spin–orbit coupling in second variation with smearing, +0.000 from removing the smearing and −0.126 from the dipolar fields between the atoms (without a sample's shape). Half the change in each element's spin–orbit energy is Mn +0.158, Ga −0.005, Al −0.001. That splits what two elements cause together equally between them, and would add up to the first part if second order were exact.", "Orbital moments are means over a site's atoms, projected on orthogonalised (Löwdin) atomic orbitals, in second variation, and positive where parallel to the atom's spin.", "The dipolar part is summed over the spin density of the run without spin–orbit coupling. It leaves out each atom's field on itself, taking an atom to be all the points that lie nearest to it. With touching spheres as the atoms, it would be −0.124 meV per magnetic atom, in place of −0.126.", "In its projected form, r²SCAN sees the spin density only along the direction that is being tested, so a tilt of the spins away from that direction has no exchange field. Symmetry lets the spins cant when they lie along some of these directions. The projected form leaves out the energy of that canting, which can exceed the whole anisotropy, and reverse its sign.", "The finest k-mesh has 1,600 points. The directions' energies are summed on it by tetrahedra, which have no smearing but converge more slowly with the k-mesh. The density, the spin and orbital moments and the elements' shares have a Gaussian smearing of 0.1 eV. The PAW data and the cutoff, of 528 eV, are the defaults of the DFT code."]}, "run_times": {"this_property": ["r²SCAN single point (16 atoms, 200 k-points, spin-polarised): 21 s on 4 vCPUs (Intel Xeon).", "NumPy and SciPy, dipolar sum over the spin density: 7 s on 4 vCPUs (Intel Xeon).", "r²SCAN single point with force-theorem magnetic anisotropy, continued from the converged state (16 atoms, 200 k-points, 1,600-point k-mesh for the non-self-consistent bands, spin-polarised): 5.4 min on 4 vCPUs (Intel Xeon).", "Together these used 23 vCPU-minutes."]}}